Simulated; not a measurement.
{"material": "amorphous In₅₅Sn₄₅ oxide", "nominal_atomic_percent": {"In": 20.18, "O": 63.3, "Sn": 16.51}, "how_its_cells_were_made": "The learned potential PET-MAD-S 1.6 cooled 6 melts of about 99 atoms (starting temperature 3400 to 3900 K) at 74 to 260 K/ps, with its pressure corrected to DFT's, to 45% of their starting temperature, and then to 300 K in a few ps. VASP, in r²SCAN+rVV10 without spin, then relaxed each glass's atoms and volume at 0 K. Springs kept the hot anions from pairing. So fast a quench leaves more disorder than a real glass has, and the composition may really crystallise or unmix.", "cell": "Number 6 of 6. One cell's values scatter about the glass's.", "atoms_in_the_cell": {"In": 20, "O": 62, "Sn": 16}, "structure": {"method": "A learned potential's quench, last relaxed in r²SCAN+rVV10 by our DFT code.", "cubic_cell_side_angstrom": 10.866, "positions_angstrom": {"In": [[2.78, 5.41, 6.48], [7.49, 6.97, 4.36], [4.54, 9.26, 5.35], [7.94, 3.71, 3.43], [4.93, 1.86, 3.06], [2.17, 0.22, 3.47], [8.24, 4.43, 7.0], [0.05, 8.74, 10.17], [2.91, 4.74, 3.25], [3.05, 2.65, 0.45], [8.33, 6.61, 9.7], [10.02, 0.55, 4.92], [7.28, 10.14, 2.77], [5.67, 5.21, 1.2], [4.58, 0.46, 7.88], [2.81, 10.32, 0.19], [1.39, 10.77, 7.32], [7.62, 9.35, 6.71], [6.9, 1.47, 5.94], [2.64, 8.12, 8.02]], "O": [[0.74, 1.33, 2.51], [3.72, 1.18, 4.6], [1.84, 6.1, 8.37], [6.88, 9.68, 0.42], [3.34, 9.83, 7.01], [5.61, 2.26, 7.52], [1.23, 6.91, 0.02], [1.5, 3.75, 6.97], [3.71, 4.07, 5.22], [7.29, 3.91, 1.39], [5.46, 9.2, 3.45], [9.65, 7.68, 0.7], [9.72, 5.17, 10.54], [8.29, 8.33, 3.06], [1.0, 8.61, 6.63], [0.83, 9.73, 1.12], [6.44, 1.0, 1.93], [5.76, 10.63, 6.26], [3.68, 6.15, 1.4], [4.06, 7.34, 9.42], [9.27, 10.66, 1.97], [8.04, 10.74, 4.89], [8.97, 7.92, 5.85], [1.3, 4.5, 1.78], [4.96, 2.12, 10.27], [0.85, 6.29, 5.58], [4.71, 10.43, 9.82], [3.01, 6.71, 3.92], [9.67, 4.87, 2.65], [4.5, 4.64, 10.36], [9.5, 2.44, 4.08], [0.18, 9.61, 4.04], [10.05, 5.28, 7.67], [10.22, 0.21, 7.09], [4.09, 8.77, 0.94], [9.93, 2.57, 1.1], [3.48, 0.78, 1.77], [2.88, 9.17, 3.94], [1.97, 4.09, 10.08], [1.66, 1.24, 10.65], [8.48, 2.41, 6.95], [2.78, 1.52, 7.55], [7.55, 10.85, 8.09], [1.78, 9.56, 9.26], [5.86, 6.4, 2.97], [1.22, 0.87, 5.34], [7.87, 1.64, 10.18], [6.43, 2.6, 4.29], [7.88, 5.07, 5.03], [4.82, 5.02, 7.64], [6.27, 8.45, 8.45], [3.84, 7.26, 6.51], [6.24, 7.89, 5.79], [9.73, 7.87, 8.7], [7.37, 4.2, 9.32], [7.51, 6.22, 7.74], [0.39, 7.28, 2.84], [10.06, 10.78, 9.94], [4.19, 3.55, 2.05], [10.07, 2.82, 9.2], [1.53, 3.4, 4.17], [6.57, 6.78, 10.82]], "Sn": [[10.09, 8.88, 2.36], [10.74, 0.75, 0.77], [5.55, 8.49, 10.35], [0.58, 4.21, 8.66], [5.62, 6.84, 7.46], [5.48, 3.62, 8.93], [8.62, 3.45, 10.75], [6.26, 0.66, 10.84], [9.12, 1.09, 8.52], [0.05, 3.22, 2.87], [2.88, 5.93, 10.35], [2.52, 2.46, 5.73], [10.78, 5.97, 1.3], [10.42, 7.15, 6.94], [4.29, 7.71, 2.66], [1.37, 7.92, 4.51]]}}, "density": {"method": "The volume that VASP's r²SCAN+rVV10 gave after the learned potential's quench.", "known_error": "It was 4% from the measured density (root mean square) in 45 oxide glasses and dense films.", "g_per_cm3": 6.71}, "thermal_conductivity": {"method": "Calculated by the harmonic theory of Allen and Feldman, in r²SCAN+rVV10 without spin, by our plane-wave PAW DFT code. That relaxed the cell's atoms again at its volume, to 0.003 eV/Å, and found its force constants by perturbation theory, at 500 eV and Γ. They were interpolated to 4×4×4 wavevectors, with the long-ranged forces of the Born charges. A mode's diffusivity sums its couplings to the others by the heat flux, and we gave that sum's delta function a Gaussian's standard deviation of 1.1 meV, which is four spacings of the lower half of the modes. The modes have Bose–Einstein statistics, and the structure is frozen at every temperature. Anharmonicity, the long free paths of sound waves, any electrons' heat and a film's interfaces are left out.", "known_error": "It usually reads low, and it failed its check on films. For about 55 bulk oxide glasses at room temperature, it gave a median 0.8 of the measured value, and 0.65 to 1.1 for eight in ten. About a quarter of those were measured as diffusivities, which we multiplied by our own heat capacities. For 19 oxide and nitride films the median was 0.8 too, but that range was 0.5 to 1.6, and it predicted the changes between one laboratory's films no better than assuming none. In–Zn and In–Ga–Zn oxides read 0.45 to 0.75, and no oxide of Hf or Zr could be checked. Other temperatures are nearly unchecked, and the cold values can be much lower still, as Si₃N₄'s was at 100 K.", "at_300_k_w_per_m_k": 0.782, "along_x_y_and_z_at_300_k_w_per_m_k": [0.74, 0.866, 0.739], "by_temperature_w_per_m_k": {"100 K": 0.428, "150 K": 0.565, "200 K": 0.663, "250 K": 0.733, "300 K": 0.782, "400 K": 0.842, "500 K": 0.875, "600 K": 0.894}}, "dielectric_response": {"method": "Perturbation theory in r²SCAN+rVV10 by our DFT code, on a shifted 2×2×2 mesh, with the ions' part from the harmonic modes at Γ. One soft mode can dominate that part in a cell.", "known_error": "These weren't themselves checked against measurements. In 356 oxide cells both constants were a median 2% above those of a method in VASP, whose static constant erred by about 25% against measured oxides. That one was 1.6 to 1.8 times too high for five of nine films with much La or Zr, and only 0.4 to 0.6 of the four highest measured constants, those of Nb₂O₅, SrTa₂O₆, LaLuO₃ and a bismuth borate.", "electronic_dielectric_constant": 4.33, "static_dielectric_constant": 15.1, "mean_born_charges_e": {"In": 3.33, "O": -2.11, "Sn": 4.03}}, "notes_on_the_results": {"remarks": ["3 of the 6 melts showed Bragg peaks at first, and ended amorphous only when cooled again, faster."]}, "run_times": ["r²SCAN+rVV10 relaxation, perturbation theory with a field and Allen–Feldman sums in our DFT code (98 atoms): 583 s on 16 vCPUs (AMD EPYC)."]}